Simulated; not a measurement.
{"formula": "KZn(CO3)F", "space_group": "P-6c2", "property": "effective masses", "method": {"name": "r²SCAN without spin–orbit coupling or phonons, as the bare bands' conductivity masses, averaged over each edge's carriers at 300 K", "program": "The DFT code and BoltzTraP2 26.3.1", "known_error": "In our tests against HSE06 with spin–orbit coupling, r²SCAN's mean masses were 8% off for the electrons of 12 semiconductors and 13% off for the holes of nine, which were mostly too light."}, "notes": ["A carrier's mass is the harmonic mean over directions.", "The distance to the next band is the least at one k-point, among the states within 0.1 eV of the edge.", "The remaining notes are on the crystal's structure and ground state.", "The gap in r²SCAN is typically 20 to 30% too narrow, by our tests."], "values": {"electron_mass_mₑ": 0.6, "electron_masses_by_direction_mₑ": {"in the ab plane": 0.58, "along c": 0.64}, "electron_density_of_states_mass_mₑ": 0.59, "effective_density_of_conduction_states_at_300_K_per_cm3": 1.1e+19, "conduction_bottom_at": "Γ", "distance_to_the_next_conduction_band_eV": 1.09, "hole_mass_mₑ": 2.8, "hole_masses_by_direction_mₑ": {"in the ab plane": 13, "along c": 1.1}, "hole_density_of_states_mass_mₑ": 6.8, "effective_density_of_valence_states_at_300_K_per_cm3": 4.4e+20, "valence_top_at": "Γ", "distance_to_the_next_valence_band_eV": 0.18}, "structure": {"cell": {"a": 5.003, "c": 8.368}, "sites": [["K", "2a", 0, 0, 0], ["Zn", "2d", "1/3", "2/3", 0.25], ["C", "2f", "2/3", "1/3", 0.25], ["O", "6k", 0.3971, 0.0918, 0.25], ["F", "2c", "1/3", "2/3", 0]], "relaxed_in": "r²SCAN", "starting_structure": "a measured one from the Crystallography Open Database"}, "ground_state": {"method": "r²SCAN", "program": "dft", "energy_above_hull_meV_per_atom": 0, "magnetic_order": "none"}, "run_times": {"this_property": ["r²SCAN single point with band energies (14 atoms, 75 k-points, bands at 30 k-points): 13 s on 4 vCPUs (AMD EPYC).", "r²SCAN single point with band energies, 4 runs (14 atoms, 75 k-points): from 6 s (bands at 160 k-points) to 12 s (bands at 320 k-points) on 16 vCPUs (AMD EPYC), summing to 39 s.", "BoltzTraP2, band interpolation and Boltzmann transport (14 atoms, 3 bands, 327 irreducible k-points): 3 s on 4 vCPUs (AMD EPYC).", "Together these used 11 vCPU-minutes."]}}